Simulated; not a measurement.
{"formula": "InAlS2", "space_group": "I4/mcm", "property": "relaxed structure and formation energy", "method": {"name": "r²SCAN", "program": "dft", "known_error": "On compounds other than oxides and halides in our tests, it missed measured formation enthalpies by 0.06 eV per atom and volumes by 1.6% on average. Its competing phases and elements may have used any of our builds. Put on one zero, their energies agreed within 0.13 meV per atom in nine of ten, but about one magnetic run in fifty ended in another state."}, "notes": ["A learned potential took the relaxation's first steps, and DFT finished it. No distortion of lower symmetry was looked for, except any that an order of spins or orbitals brings, so the crystal may be unstable against one.", "The hull is built from a list of measured and predicted phases of these elements, in the same method. Most of those were relaxed by a learned potential and then loosely by DFT, which in a few left the potential's cell as it was."], "caution": "Some of these results are doubtful; see the notes after them.", "structure": {"cell": {"a": 7.907, "c": 5.841}, "sites": [["In", "4c", 0, 0, 0], ["Al", "4b", 0, 0.5, 0.25], ["S", "8h", 0.1539, 0.6539, 0]], "relaxed_in": "r²SCAN", "before_relaxation": {"source": "a calculated one from the Open Quantum Materials Database", "space_group": "I4/mcm", "cell": {"a": 7.971, "c": 5.907}, "sites": [["In", "4c", 0, 0, 0], ["Al", "4b", 0, 0.5, 0.25], ["S", "8h", 0.153, 0.653, 0]]}}, "values": {"formation_energy_eV_per_atom": -1.009, "energy_above_hull_meV_per_atom": 0, "cohesive_energy_eV_per_atom": 3.98, "band_gap_eV": 0.0, "states_at_fermi_level_per_eV_per_atom": 0.015, "unenhanced_sommerfeld_coefficient_mJ_per_K2_per_mol_of_atoms": 0.04, "density_g_per_cm3": 3.75, "volume_Å3_per_atom": 22.82, "magnetic_order": "none", "dimensions_of_bonding": 3, "is_polar": false, "nearest_neighbours_Å": {"Al–S": 2.26, "In–In": 2.92}, "neighbours": {"In": "2 In at 2.92 Å and 4 S at 2.99 Å", "Al": "4 S at 2.26 Å [AlS₄ tetrahedron, angles 99 to 115°]", "S": "2 Al at 2.26 Å (81° apart) and 2 In at 2.99 Å"}, "shortest_distances_of_other_pairs_Å": {"Al–Al": 2.92}, "lowest_mixture_of_other_formulas": [{"formula": "In3Al13S21", "space_group": "Cm", "share_of_atoms": 0.712, "formation_energy_eV_per_atom": -1.161, "structure_is_by_analogy": true}, {"formula": "InS", "space_group": "P6_3/mmc", "share_of_atoms": 0.192, "formation_energy_eV_per_atom": -0.707, "structure_is_by_analogy": true}, {"formula": "In", "share_of_atoms": 0.096}], "energy_above_that_mixture_meV_per_atom": -47}, "notes_on_the_results": {"notes": ["The states at the Fermi level are averaged over about 0.1 eV. The mesh of k-points doesn't resolve so few, so they and the Sommerfeld coefficient are only rough.", "Through its 4 S, In shares corners with 4 In (In–S–In 138°) and 8 Al. Through its 4 S, Al shares edges with 2 Al, and corners with 8 In.", "The formation energy is relative to tetragonal In, fcc Al and orthorhombic S₈.", "The InS in the mixture lies 5 meV per atom below a measured form, which is in space group Pnnm (COD 1540925).", "Learned potentials relaxed some other structures of this formula and put them higher, and DFT didn't calculate them. The nearest is in space group R-3m, and is estimated to lie about 130 meV per atom higher.", "The relaxed crystal is itself among the listed phases, one from OQMD.", "No moments survive from a start with parallel spins.", "It has no gap, as the valence and conduction bands overlap, by at least 0.15 eV.", "Its bands, in r²SCAN, touch or overlap only slightly, and that functional can close a real gap."]}, "run_times": {"relaxation_and_ground_state": ["The learned potential PET-MAD, first guess at the structure, which DFT may not use (8 atoms): 14 s on 4 vCPUs (AMD EPYC).", "r²SCAN single point, 3 runs (8 atoms): from 4 s (192 k-points, light settings) to 7 s (192 k-points, spin-polarised, light settings) on 4 vCPUs (AMD EPYC), summing to 16 s.", "r²SCAN relaxation, 2 runs (8 atoms): 6 s (96 k-points, 6 steps) and 10 s (256 k-points, 5 steps) on 4 vCPUs (AMD EPYC).", "r²SCAN relaxation (8 atoms, 500 k-points, 5 steps): 9 s on 16 vCPUs (AMD EPYC).", "r²SCAN single point with band energies, 2 runs (8 atoms, 256 k-points): 7 s (bands at 146 k-points) and 9 s (bands at 446 k-points) on 16 vCPUs (AMD EPYC).", "r²SCAN single point with band energies, 2 runs (8 atoms, 256 k-points): 5 s (bands at 8 k-points) and 8 s (bands at 17 k-points) on 4 vCPUs (AMD EPYC).", "Together these used 11 vCPU-minutes."]}}